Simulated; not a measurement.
{"formula": "K2CaMgP2", "space_group": "Ibam", "property": "orbital make-up of the electronic states", "method": {"name": "r²SCAN+rVV10, with Löwdin's projections of the states", "program": "our DFT code", "known_error": "In our tests on 61 crystals, our DFT code and VASP agreed within 0.05 eV on a centre and 1 point on a share nine times in ten, but another choice of orbitals often changes a share by 10 to 60% of itself, and typically moves a centre by 0.1 eV, or by 0.3 for an early metal's d and 0.7 for a metal's p."}, "notes": ["Our DFT code projects the states on free atoms' orbitals, made orthogonal by Löwdin's method, and our own script averages over energy, so counts and shares are approximate.", "A shell's centre is the mean energy of the middle 80% of its filled states, over all its element's atoms, and its marks are the means around their 10% and 90% points. Its count includes its share of the bonds, so a formally empty shell has one too.", "Energies are from the valence-band top, and states are counted down to −17 eV. A shell may have gaps between its marks, so its centre is a mean and needn't be a level. Weight in a distant band can pull a mark far out, and the centre too.", "The shares of the highest filled and the lowest empty state are means over any states that are degenerate with them. Those within 0.3 eV can differ, since a flatter band nearby can outweigh that state.", "The empty d shell of Ca is projected on for the shares, and not for the counts.", "The d shell of Ca is wide enough to take in part of the neighbours' states, so its weight in the filled states can be too high.", "The remaining notes are on the crystal's structure and ground state.", "The gap in r²SCAN+rVV10 is typically 20 to 30% too narrow, by our tests."], "caution": "Some of these results are doubtful; see the notes after them.", "values": {"filled_shells": {"K 3p": {"electrons_per_atom": 6.0, "centre_eV": -14.28, "lower_mark_eV": -14.4, "upper_mark_eV": -14.2}, "P 3p": {"electrons_per_atom": 4.9, "centre_eV": -0.92, "lower_mark_eV": -2.3, "upper_mark_eV": -0.2}}, "shares_within_0.3_eV_of_the_valence_band_top_percent": {"P 3p": 87, "Ca 3d": 8, "the rest": 5}, "shares_within_0.3_eV_of_the_conduction_band_bottom_percent": {"Ca 3d": 7, "P 3p": 4, "the rest": 89}, "shares_of_the_highest_filled_state_percent": {"P 3p": 94, "Ca 3d": 1, "the rest": 5}, "shares_of_the_lowest_empty_state_percent": {"Ca 3d": 3, "P 3p": 1, "the rest": 97}}, "structure": {"cell": {"a": 6.738, "b": 14.777, "c": 6.671}, "sites": [["K", "8j", 0.2221, 0.3149, 0], ["Ca", "4a", 0, 0, 0.25], ["Mg", "4b", 0.5, 0, 0.25], ["P", "8j", 0.2291, 0.5931, 0]], "relaxed_in": "r²SCAN+rVV10", "starting_structure": "a calculated one from the Alexandria database"}, "ground_state": {"method": "r²SCAN+rVV10", "program": "our DFT code", "energy_above_hull_meV_per_atom": 14, "magnetic_order": "none"}, "notes_on_the_results": {"notes": ["The highest energy at which K 3p holds most of the states is −14.13 eV, and the next band begins 4.95 eV above that.", "The rest of the states lies in shells that aren't named, such as most elements' outer s, or in no orbital, as between the atoms. At the conduction-band bottom it is so large that the named shells are a poor description. Most metals' empty p shells aren't projected on, so their neighbours' counts and shares take in part of that weight."]}, "run_times": {"this_property": ["Our DFT code, r²SCAN+rVV10 single point with density of states, 2 runs (12 atoms, 4×4×4 k-mesh, 9×9×9 k-mesh for the density of states): 27 to 35 s each on 16 vCPUs (Intel Xeon).", "Of these, the runs added for the analysis of the shells (methods run: r²SCAN+rVV10) used 9.3 vCPU-minutes.", "Of these, the runs added for the analysis of the band edges (methods run: r²SCAN+rVV10) used 7.2 vCPU-minutes.", "A calculation may also rest on runs that weren't added for it."]}}